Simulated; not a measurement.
{"formula": "PbPt2O4", "space_group": "P-1", "property": "relaxed structure and formation energy", "method": {"name": "r²SCAN", "program": "dft", "known_error": "On oxides and halides in our tests, it missed measured formation enthalpies by 0.07 eV per atom and volumes by 1% on average. Its competing phases and elements may have used one too. Put on one zero, their energies agreed within 0.13 meV per atom in nine of ten, but about one magnetic run in fifty ended in another state."}, "notes": ["A learned potential took the relaxation's first steps, and DFT finished it. No distortion of lower symmetry was looked for, except any that an order of spins or orbitals brings, so the crystal may be unstable against one.", "The values with spin–orbit coupling rest on a further run, with no atom moved. All the others leave it out. In our tests on four compounds of Pb, formation energies lay 0.12 eV per atom below measured enthalpies on average without the coupling, and 0.03 below with it.", "The hull is built from a list of measured and predicted phases of these elements, in the same method. Most of those were relaxed by a learned potential and then loosely by DFT, which in a few left the potential's cell as it was.", "In our tests the cohesive energies of 22 transition metals missed by 0.4 eV per atom on average, and a compound carries its elements' errors in proportion.", "Without spin–orbit coupling, which lowers free atoms of Tl, Pb, Bi and Po, the cohesive energy is too high.", "The states at the Fermi level are averaged over about 0.1 eV.", "A label such as Pt1 counts that element's sites, in the structure's order.", "The formation energy is relative to fcc Pb, fcc Pt and O₂ molecules."], "values": {"formation_energy_eV_per_atom": -0.858, "energy_above_hull_meV_per_atom": 0, "cohesive_energy_eV_per_atom": 4.51, "band_gap_eV": 0.0, "states_at_fermi_level_per_eV_per_atom": 0.35, "unenhanced_sommerfeld_coefficient_mJ_per_K2_per_mol_of_atoms": 0.83, "density_g_per_cm3": 11.77, "volume_Å3_per_atom": 13.33, "magnetic_order": "none", "formation_energy_with_spin_orbit_eV_per_atom": -0.828, "band_gap_with_spin_orbit_eV": 0.0, "states_at_fermi_level_with_spin_orbit_per_eV_per_atom": 0.33, "dimensions_of_bonding": 3, "is_polar": false, "nearest_neighbours_Å": {"Pt–O": 1.98, "Pb–O": 2.4}, "neighbours": {"Pb": "7 O at 2.40 to 2.78 Å", "Pt1": "6 O (2 at 2.00 and 4 at 2.02 Å) [PtO₆ octahedron, angles 79 to 101°]", "Pt2": "4 O at 2.00 Å [PtO₄ square, angles 86 to 94°]", "Pt3": "4 O (2 at 2.02 and 2 at 2.03 Å) and 2 Pt at 2.80 Å [PtO₄ square, angles 79 to 101°]", "Pt4": "4 O (2 at 1.98 and 2 at 2.00 Å) and 2 Pt at 2.80 Å [PtO₄ square, angles 86 to 94°]", "O1, O3 and O4": "2 Pt at 1.98 to 2.03 Å (99 to 118° apart) and 2 Pb at 2.40 to 2.78 Å", "O2": "3 Pt (1 at 2.00 and 2 at 2.02 Å) and 1 Pb at 2.71 Å"}, "shortest_distances_of_other_pairs_Å": {"Pb–Pt": 3.18, "Pb–Pb": 3.77}, "lowest_mixture_of_other_formulas": [{"formula": "Pb4Pt4O13", "space_group": "F-43m", "share_of_atoms": 0.75, "formation_energy_eV_per_atom": -0.937, "structure_is_from": "our own calculations"}, {"formula": "Pt3O4", "space_group": "Pm-3n", "share_of_atoms": 0.188, "formation_energy_eV_per_atom": -0.575, "structure_is_from": "the Materials Project"}, {"formula": "Pt", "share_of_atoms": 0.062}], "energy_above_that_mixture_meV_per_atom": -48}, "structure": {"cell": {"a": 5.598, "b": 6.144, "c": 6.684, "alpha": 115.55, "beta": 96.9, "gamma": 109.07}, "sites": [["Pb", "2i", 0.3582, 0.7487, 0.6409], ["Pt", "1a", 0, 0, 0], ["Pt", "1b", 0, 0, 0.5], ["Pt", "1c", 0, 0.5, 0], ["Pt", "1e", 0.5, 0.5, 0], ["O", "2i", 0.0187, 0.36, 0.2233], ["O", "2i", 0.1324, 0.8945, 0.2238], ["O", "2i", 0.3344, 0.3349, 0.6578], ["O", "2i", 0.3731, 0.1563, 0.9962]], "relaxed_in": "r²SCAN", "before_relaxation": {"source": "a calculated one from the Materials Project", "space_group": "P-1", "cell": {"a": 5.568, "b": 6.155, "c": 6.689, "alpha": 115.48, "beta": 97.08, "gamma": 108.8}, "sites": [["Pb", "2i", 0.3578, 0.7489, 0.6387], ["Pt", "1a", 0, 0, 0], ["Pt", "1b", 0, 0, 0.5], ["Pt", "1c", 0, 0.5, 0], ["Pt", "1e", 0.5, 0.5, 0], ["O", "2i", 0.02, 0.3603, 0.2241], ["O", "2i", 0.1344, 0.8938, 0.2241], ["O", "2i", 0.3366, 0.3346, 0.6563], ["O", "2i", 0.375, 0.1568, 0.9962]]}}, "notes_on_the_results": {"notes": ["Through its 7 O, Pb shares edges with 3 Pb and 4 Pt, and corners with 7 Pt. Through its 4 to 6 O, each Pt shares edges with 0 to 4 Pb and 0 to 2 Pt, and corners with 2 to 6 Pb and 2 to 6 Pt (Pt–O–Pt 112 to 118°).", "Learned potentials relaxed some other structures of this formula and put them higher, and DFT didn't calculate them, so one may still be lower. The nearest is in space group I4_1/a, and is estimated to lie about 25 meV per atom higher.", "The relaxed crystal is itself among the listed phases, one from the Materials Project, and the Materials Project or the COD lists a sample in its space group.", "No lower state came from starting with parallel or opposed spins. The relaxation ended with a net 0.11 μB in its cell of 14 atoms, which counts as only a trace, so the final run had no spin."]}, "run_times": {"relaxation_and_ground_state": ["r²SCAN single point, 18 runs: from 9 s (14 atoms, 144 k-points, light settings) to 36 s (28 atoms, 60 k-points, spin-polarised, light settings) on 16 vCPUs (AMD EPYC), summing to 5.0 min.", "r²SCAN single point, 2 runs (14 atoms, 120 k-points, light settings): 14 to 15 s each on 4 vCPUs (AMD EPYC).", "r²SCAN relaxation, 3 runs (14 atoms, 6 steps): from 50 s (240 k-points, spin-polarised) to 58 s (576 k-points) on 16 vCPUs (AMD EPYC), summing to 2.8 min.", "r²SCAN single point with band energies (14 atoms, 252 k-points, bands at 604 k-points): 33 s on 16 vCPUs (AMD EPYC).", "r²SCAN single point with density of states (14 atoms, 150 k-points, 1,200-point k-mesh for the density of states): 18 s on 16 vCPUs (AMD EPYC).", "r²SCAN+SOC single point with density of states (14 atoms, 150 k-points, 1,200-point k-mesh for the density of states): 98 s on 16 vCPUs (AMD EPYC).", "Together these used 2.8 vCPU-hours."]}}